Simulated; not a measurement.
{"formula": "AgZnGaTe3", "space_group": "Cm", "property": "electronic permittivity and Born charges", "method": {"name": "HSE06 perturbation theory, with the ions held, on the structure from r²SCAN+rVV10", "program": "dft", "known_error": "In our tests of HSE06 on 19 crystals without moments, the electronic permittivity was typically 2% from the measured one, and at worst 35% too low."}, "notes": ["The structure's stability wasn't tested in HSE06.", "The values leave out spin–orbit coupling.", "The remaining notes are on the crystal's structure and ground state.", "r²SCAN+rVV10 puts Cu's and Ag's filled d levels too high, so such a compound's gap is typically 0.6 to 1.1 eV too narrow, and can close.", "With spin–orbit coupling a gap in r²SCAN+rVV10 is usually too narrow, so it needn't be nearer the real one than the gap without."], "caution": "Some of these results are doubtful; see the notes after them.", "values": {"electronic_permittivity": null, "refractive_index": null, "principal_refractive_indices": null, "birefringence": null, "reflectance_below_the_gap": null, "electronic_polarisability_Å3_per_formula_unit": null, "electronic_permittivity_tensor": null, "born_charges_e": null}, "structure": {"cell": {"a": 14.475, "b": 4.325, "c": 6.264, "beta": 115.54}, "sites": [["Ag", "2a", 0, 0, 0], ["Zn", "2a", 0.3327, 0, 0.3272], ["Ga", "2a", 0.6645, 0, 0.6748], ["Te", "2a", 0.1719, 0, 0.4286], ["Te", "2a", 0.4971, 0, 0.7254], ["Te", "2a", 0.8269, 0, 0.0819]], "relaxed_in": "r²SCAN+rVV10", "starting_structure": "a calculated one, made by putting other elements into a structure from the Materials Project or the Crystallography Open Database and relaxing it with the learned potential PET-OMat"}, "ground_state": {"method": "r²SCAN+rVV10", "program": "dft", "energy_above_hull_meV_per_atom": 17, "magnetic_order": "none"}, "notes_on_the_results": {"notes": ["The numbers that follow are only as calculated, and are too unsure to count as results. The response to a field didn't converge with the k-points of our usual mesh, and no finer one was run.", "Electronic permittivity ε∞, with the ions held: 7.77 along b, and from 7.89 to 7.93 in the plane of a and c, with a mean of 7.86. Well below the gap and above the vibrations, the mean gives a refractive index of 2.804, and the birefringence is 0.028.", "Born charges in e, as means over directions: Ag +1.03, Zn +2.09, Ga +2.59 (principal values +2.31, +2.57 and +2.89), Te1 −1.99 (principal values −2.54, −2.12 and −1.32), Te2 −1.79 (principal values −2.30, −1.73 and −1.34), Te3 −1.93 (principal values −2.19, −2.05 and −1.54).", "Where the gap without exact exchange is narrow or closed, as it is here, HSE06's electronic permittivity can be far off."]}, "run_times": {"this_property": ["HSE06 single point (6 atoms, 48 k-points): 23 s on 16 vCPUs (AMD EPYC).", "HSE06 DFPT permittivity and Born charges with their ground state (6 atoms, 48 k-points): 12 min on 16 vCPUs (AMD EPYC).", "Together these used 3.4 vCPU-hours."]}}